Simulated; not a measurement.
{"formula": "Sr2Pt3ZnSb4", "space_group": "P-4m2", "property": "relaxed structure and formation energy", "method": {"name": "r²SCAN", "program": "our DFT code", "known_error": "On compounds other than oxides and halides in our tests, it missed measured formation enthalpies by 0.06 eV per atom and volumes by 1.6% on average. Its competing phases and elements may have used any of our builds. Put on one zero, their energies agreed within 0.13 meV per atom in nine of ten, but about one magnetic run in fifty ended in another state."}, "notes": ["A learned potential took the relaxation's first steps, and DFT finished it. No distortion of lower symmetry was looked for, except any that an order of spins or orbitals brings, so the crystal may be unstable against one.", "The values with spin–orbit coupling rest on a further run, with no atom moved. All the others leave it out. In our tests on six compounds, our DFT code and VASP differed by 0.01 eV per atom on average in the coupling's effect on the formation energy.", "The hull is built from a list of measured and predicted phases of these elements, in the same method. Most of those were relaxed by a learned potential and then loosely by DFT, which in a few left the potential's cell as it was.", "In our tests the cohesive energies of 22 transition metals missed by 0.4 eV per atom on average, and a compound carries its elements' errors in proportion.", "The states at the Fermi level are averaged over about 0.1 eV.", "A label such as Pt1 counts that element's sites, in the structure's order.", "Our list of phases has no other structure of this formula, so none was compared."], "structure": {"cell": {"a": 4.669, "c": 10.835}, "sites": [["Sr", "2g", 0, 0.5, 0.2458], ["Pt", "1a", 0, 0, 0], ["Pt", "2g", 0, 0.5, 0.6236], ["Zn", "1b", 0.5, 0.5, 0], ["Sb", "1c", 0.5, 0.5, 0.5], ["Sb", "1d", 0, 0, 0.5], ["Sb", "2g", 0, 0.5, 0.8671]], "relaxed_in": "r²SCAN", "before_relaxation": {"source": "a calculated one from the Alexandria database", "space_group": "P-4m2", "cell": {"a": 4.685, "c": 10.991}, "sites": [["Sr", "2g", 0, 0.5, 0.246], ["Pt", "1a", 0, 0, 0], ["Pt", "2g", 0, 0.5, 0.6261], ["Zn", "1b", 0.5, 0.5, 0], ["Sb", "1c", 0.5, 0.5, 0.5], ["Sb", "1d", 0, 0, 0.5], ["Sb", "2g", 0, 0.5, 0.8666]]}}, "values": {"formation_energy_eV_per_atom": -0.782, "energy_above_hull_meV_per_atom": 68, "cohesive_energy_eV_per_atom": 4.01, "band_gap_eV": 0.0, "states_at_fermi_level_per_eV_per_atom": 0.31, "unenhanced_sommerfeld_coefficient_mJ_per_K2_per_mol_of_atoms": 0.72, "density_g_per_cm3": 9.23, "volume_Å3_per_atom": 23.62, "magnetic_order": "none", "formation_energy_with_spin_orbit_eV_per_atom": -0.761, "band_gap_with_spin_orbit_eV": 0.0, "states_at_fermi_level_with_spin_orbit_per_eV_per_atom": 0.3, "dimensions_of_bonding": 3, "is_polar": false, "nearest_neighbours_Å": {"Pt–Sb": 2.64, "Zn–Sb": 2.74, "Sr–Sb": 3.52}, "neighbours": {"Sr": "8 Sb (4 at 3.52 and 4 at 3.61 Å), 6 Pt (2 at 3.54 and 4 at 3.59 Å) and 2 Zn at 3.54 Å [1 more Sb at 4.10 Å]", "Pt1": "4 Sb at 2.74 Å, 4 Zn at 3.30 Å and 4 Sr at 3.54 Å", "Pt2": "5 Sb (1 at 2.64 and 4 at 2.69 Å) and 4 Sr at 3.59 Å", "Zn": "4 Sb at 2.74 Å, 4 Pt at 3.30 Å and 4 Sr at 3.54 Å", "Sb1 and Sb2": "4 Pt at 2.69 Å, 4 Sb at 3.30 Å and 4 Sr at 3.61 Å [distorted cuboctahedron]", "Sb3": "3 Pt (1 at 2.64 and 2 at 2.74 Å), 2 Zn at 2.74 Å and 4 Sr at 3.52 Å [1 more Sr at 4.10 Å]"}, "lowest_mixture_of_other_formulas": [{"formula": "SrPtSb", "space_group": "I4_1md", "share_of_atoms": 0.4, "formation_energy_eV_per_atom": -1.09, "structure_is_from": "Alexandria"}, {"formula": "PtSb2", "space_group": "Pa-3", "share_of_atoms": 0.3, "formation_energy_eV_per_atom": -0.53, "structure_is_from": "the Materials Project"}, {"formula": "Sr2ZnSb2", "space_group": "Ibam", "share_of_atoms": 0.167, "formation_energy_eV_per_atom": -1.023, "structure_is_by_analogy": true}, {"formula": "PtZn", "space_group": "P4/mmm", "share_of_atoms": 0.133, "formation_energy_eV_per_atom": -0.632, "structure_is_from": "the Materials Project"}], "energy_above_that_mixture_meV_per_atom": 68}, "notes_on_the_results": {"notes": ["The formation energy is relative to fcc Sr (ferromagnetic in r²SCAN, unlike the real metal; the moments lower that metal by about 8 meV per Sr atom), fcc Pt, hcp Zn and rhombohedral Sb.", "No lower state came from starting with parallel spins."]}, "run_times": {"relaxation_and_ground_state": ["The learned potential PET-MAD, first guess at the structure, which DFT may not use (10 atoms): 17 s on 4 vCPUs (AMD EPYC).", "Our DFT code, r²SCAN single point, 5 runs (10 atoms): from 9 s (128 k-points, light settings) to 19 s (384 k-points) on 4 vCPUs (AMD EPYC), summing to 72 s.", "Our DFT code, r²SCAN relaxation (10 atoms, 192 k-points, 6 steps): 13 s on 16 vCPUs (AMD EPYC).", "Our DFT code, r²SCAN single point with band energies (10 atoms, 196 k-points, bands at 111 k-points): 20 s on 16 vCPUs (AMD EPYC).", "Our DFT code, r²SCAN single point with density of states (10 atoms, 72 k-points, 576-point k-mesh for the density of states): 21 s on 4 vCPUs (AMD EPYC).", "Our DFT code, r²SCAN+SOC single point with density of states (10 atoms, 72 k-points, 576-point k-mesh for the density of states): 34 s on 16 vCPUs (AMD EPYC).", "Together these used 25 vCPU-minutes."]}}